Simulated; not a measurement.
{"formula": "Ga4SnS7", "space_group": "Pc", "property": "the gap in a hybrid whose exact exchange follows the crystal's screening at every distance", "method": {"name": "a range-separated dielectric-dependent hybrid, starting from the crystal as relaxed in r²SCAN", "program": "dft", "run_in": "DD-RSH-CAM with spin–orbit coupling", "in_general": "DD-RSH-CAM (Chen et al., 2018, Phys. Rev. Materials 2, 073803) has full exact exchange at short range, and at long range a share 1/ε∞, by r²SCAN. Elements beyond Ni bring spin–orbit coupling, except beside some lanthanides. Zero-point motion is omitted. On 37 semiconductors without O or Cu, at measured cells, its mean error was 0.16 eV, and plain HSE06's 0.22. Many oxides' gaps are 0.5 to 1 eV too wide. The DFT code gives the permittivity, the screening and the levels. Our own scripts fit the range, and find the band edges, taking levels between the k-mesh's points from a like hybrid of shorter range."}, "notes": ["The DFT code calculated the crystal as relaxed in r²SCAN, with no atom moved, and made its orbitals self-consistent in the dielectric-dependent hybrid DD-RSH-CAM. Here its share of exact exchange falls from 100% at short range to 18.0% at long range, and the rest is PBE's. The share is half way down when two electrons are 0.39 Å apart."], "structure": {"cell": {"a": 7.31, "b": 6.42, "c": 12.515, "beta": 106.36}, "sites": [["Ga", "2a", 0, 0.0605, 0], ["Ga", "2a", 0.2491, 0.4251, 0.508], ["Ga", "2a", 0.3703, 0.2469, 0.2424], ["Ga", "2a", 0.5044, 0.0726, 0.0022], ["Sn", "2a", 0.8489, 0.3677, 0.1984], ["S", "2a", 0.0916, 0.0642, 0.1915], ["S", "2a", 0.2163, 0.2435, 0.9294], ["S", "2a", 0.3629, 0.4198, 0.6924], ["S", "2a", 0.4771, 0.2628, 0.4367], ["S", "2a", 0.6029, 0.0608, 0.1935], ["S", "2a", 0.7325, 0.2586, 0.9565], ["S", "2a", 0.9626, 0.2702, 0.4358]], "relaxed_in": "r²SCAN", "starting_structure": "a measured one from the Crystallography Open Database"}, "values": {"band_gap_by_DD-RSH-CAM_in_eV": 3.77, "excess_of_the_least_direct_gap_over_the_band_gap_by_DD-RSH-CAM_in_eV": 0.23, "electronic_permittivity_by_r²SCAN": 5.55, "inverse_range_of_the_screening_in_Å⁻¹": 1.22}, "notes_on_the_results": {"notes": ["The share at long range is the inverse of the electronic permittivity, which by perturbation theory in r²SCAN is 5.55, the mean of the principal values 5.22, 5.70 and 5.74.", "The inverse range, μ = 1.22 Å⁻¹, is fitted to the screening, as calculated at 1266 wavevectors in the random-phase approximation on r²SCAN's bands.", "Band gap in DD-RSH-CAM, with spin–orbit coupling: 3.77 eV, indirect, from the zone-boundary point k = (0.5, 0, 0) to Γ. The least direct gap is 4.00 eV, at Γ. Without the coupling the band gap is 3.78 eV. The change that the coupling makes was found on a coarser k-mesh. Here k is in the reciprocal axes of the conventional cell."]}, "run_times": {"this_calculation": ["r²SCAN DFPT permittivity and Born charges with their ground state (24 atoms, 36 k-points, further k-points of its own for the field's response): 62 s on 16 vCPUs (AMD EPYC).", "RPA@r²SCAN dielectric matrix at one q-point with its ground state (24 atoms, 2 k-points, 2,351 empty bands, 100 eV screening cutoff): 2.1 min on 16 vCPUs (AMD EPYC).", "DD-RSH-CAM single point (24 atoms, 24 k-points): 2.4 min on 32 vCPUs (AMD EPYC).", "DD-RSH-CAM single point (24 atoms, 9 k-points): 1.8 min on 16 vCPUs (AMD EPYC).", "DD-RSH-CAM's screened stand-in single point with band energies (24 atoms, 24 k-points, bands at 4 k-points): 2.5 min on 32 vCPUs (AMD EPYC).", "DD-RSH-CAM's screened stand-in single point with band energies (24 atoms, 9 k-points, bands at 7 k-points): 4.0 min on 16 vCPUs (AMD EPYC).", "r²SCAN+SOC single point with band energies (24 atoms, 12 k-points, with a search for the band edges over many further k-points): 31 s on 16 vCPUs (AMD EPYC).", "DD-RSH-CAM+SOC single point (24 atoms, 9 k-points): 4.1 min on 32 vCPUs (AMD EPYC).", "DD-RSH-CAM's screened stand-in+SOC single point with band energies (24 atoms, 9 k-points, bands at 2 k-points): 5.9 min on 32 vCPUs (AMD EPYC).", "Together these used 10 vCPU-hours."]}}